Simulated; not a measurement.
{"formula": "La2Ni4Sn3Ge", "space_group": "P-4m2", "property": "Bader charges", "method": {"name": "r²SCAN, with Bader's analysis of the density", "program": "our DFT code", "known_error": "In our tests on over 100 crystals, our DFT code's and VASP's mean charges of an element differed by 0.01 e in the median, and by about 0.3 e at most, in perchlorates, where our DFT code's match a calculation with all the electrons."}, "notes": ["Sites are numbered by element in the order of the structure's list, and are given only where an element's atoms differ by 0.05 e or more.", "A Bader charge is not an oxidation state: in a salt it's usually smaller, and in an alloy it also counts how the atoms share the space.", "Our own script averages the atoms' charges, and gives any maximum of the density on a bond between two like atoms of a non-metal or metalloid to those atoms.", "Electrons between the atoms, as in an electride, count as an atom's unless the density has a maximum there.", "The values leave out spin–orbit coupling."], "structure": {"cell": {"a": 4.415, "c": 10.041}, "sites": [["La", "2g", 0, 0.5, 0.2492], ["Ni", "1a", 0, 0, 0], ["Ni", "1b", 0.5, 0.5, 0], ["Ni", "2g", 0, 0.5, 0.6175], ["Sn", "1c", 0.5, 0.5, 0.5], ["Sn", "2g", 0, 0.5, 0.8729], ["Ge", "1d", 0, 0, 0.5]], "relaxed_in": "r²SCAN", "starting_structure": "a calculated one from the Alexandria database"}, "values": {"mean_charges_e": {"La": 1.53, "Ni": -0.54, "Sn": -0.17, "Ge": -0.37}, "charges_of_unlike_sites_e": {"Ni1": -0.5, "Ni2": -0.49, "Ni3": -0.59, "Sn1": -0.01, "Sn2": -0.25}, "mean_basin_volumes_Å3": {"La": 22.0, "Ni": 16.2, "Sn": 22.4, "Ge": 19.6}}, "ground_state": {"method": "r²SCAN", "program": "our DFT code", "energy_above_hull_meV_per_atom": 33, "magnetic_order": "none"}, "run_times": {"this_property": ["Our DFT code, r²SCAN single point with Bader charges (10 atoms, 432 k-points): 69 s on 4 vCPUs (AMD EPYC)."]}}